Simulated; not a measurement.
{"formula": "Fe11Ti5O24", "space_group": "P1", "property": "electric field gradients and quadrupole couplings", "method": {"name": "r²SCAN+U (U = 2.5 eV on Fe and 1.4 eV on Ti)", "program": "dft", "known_error": "In our tests on 74 crystals, none a known magnet or with a U, 83 quadrupole couplings lay typically 10% from the measured ones, but small ones can be far off, and in four salts with nearly degenerate d orbitals Fe's Mössbauer splittings were mostly 1.6 to 3 times too large."}, "notes": ["The gradients are for atoms at rest. Vzz is the tensor's principal value of largest size. A coupling is the size of eQVzz/h, for the isotope's tabulated quadrupole moment Q (Stone, IAEA, INDC(NDS)-0833, 2021). A site's number counts its element's sites in the structure's order.", "The gradients are those of the magnetic state, whose order, uneven filling of the orbitals or slight distortion can give a site a gradient or an asymmetry that the structure's symmetry forbids. Where it makes a site's atoms differ, the largest is given. An NQR line leaves out the hyperfine field of that order, which would split it.", "The remaining notes are on the crystal's structure and ground state.", "In our tests on oxides, the gap in r²SCAN with a U missed measured ones by 0.5 eV on average, and was about as often too wide as too narrow.", "r²SCAN+U can choose the wrong magnetic order, or give one to a crystal that really has none."], "caution": "Some of these results are doubtful; see the notes after them.", "structure": {"cell": {"a": 7.529, "b": 7.476, "c": 8.812, "alpha": 66.69, "beta": 66.7, "gamma": 85.46}, "sites": [["Fe", "1a", 0, 0, 0], ["Fe", "1a", 0.0015, 0.4959, 1.0003], ["Fe", "1a", 0.0703, 0.0569, 0.2891], ["Fe", "1a", 0.2531, 0.7435, 0.5001], ["Fe", "1a", 0.3189, 0.8127, 0.7946], ["Fe", "1a", 0.5054, 0.4929, 0.0049], ["Fe", "1a", 0.4983, 0.992, 0.0058], ["Fe", "1a", 0.5731, 0.5657, 0.2952], ["Fe", "1a", 0.7476, 0.2453, 0.5015], ["Fe", "1a", 0.7559, 0.745, 0.5061], ["Fe", "1a", 0.8131, 0.3116, 0.7951], ["Ti", "1a", 0.0629, 0.5608, 0.2895], ["Ti", "1a", 0.2505, 0.2519, 0.4982], ["Ti", "1a", 0.3146, 0.3122, 0.7963], ["Ti", "1a", 0.5686, 0.0553, 0.2935], ["Ti", "1a", 0.8153, 0.8104, 0.7956], ["O", "1a", 0.0053, 0.8078, 0.8867], ["O", "1a", 0.074, 0.2585, 0.3989], ["O", "1a", 0.0882, 0.2417, 0.729], ["O", "1a", 0.0871, 0.2374, 0.0324], ["O", "1a", 0.2221, 0.5849, 0.0543], ["O", "1a", 0.2457, 0.5734, 0.7468], ["O", "1a", 0.2545, 0.5498, 0.382], ["O", "1a", 0.3202, 0.004, 0.8915], ["O", "1a", 0.3356, 0.9944, 0.5506], ["O", "1a", 0.3414, 0.9777, 0.2476], ["O", "1a", 0.4653, 0.3394, 0.5551], ["O", "1a", 0.4911, 0.314, 0.2548], ["O", "1a", 0.502, 0.3027, 0.8852], ["O", "1a", 0.5736, 0.7558, 0.394], ["O", "1a", 0.582, 0.7339, 0.747], ["O", "1a", 0.5885, 0.7323, 0.055], ["O", "1a", 0.7201, 0.0907, 0.0568], ["O", "1a", 0.7412, 0.0647, 0.7573], ["O", "1a", 0.7518, 0.0552, 0.3895], ["O", "1a", 0.8199, 0.5033, 0.8917], ["O", "1a", 0.8312, 0.4783, 0.5516], ["O", "1a", 0.8364, 0.4855, 0.2394], ["O", "1a", 0.9676, 0.8271, 0.5668], ["O", "1a", 0.9879, 0.8092, 0.2546]], "relaxed_in": "r²SCAN+U (U = 2.5 eV on Fe and 1.4 eV on Ti)", "starting_structure": "a calculated one from the Materials Project"}, "values": {"sites": {"Fe1": {"Vzz_1e21_V_per_m2": 16.1, "asymmetry": 0.15}, "Fe2": {"Vzz_1e21_V_per_m2": 3.47, "asymmetry": 0.39}, "Fe3": {"Vzz_1e21_V_per_m2": 18.3, "asymmetry": 0.06}, "Fe4": {"Vzz_1e21_V_per_m2": 15.3, "asymmetry": 0.16}, "Fe5": {"Vzz_1e21_V_per_m2": 2.17, "asymmetry": 0.69}, "Fe6": {"Vzz_1e21_V_per_m2": 16.9, "asymmetry": 0.2}, "Fe7": {"Vzz_1e21_V_per_m2": 3.61, "asymmetry": 0.33}, "Fe8": {"Vzz_1e21_V_per_m2": 2.18, "asymmetry": 0.64}, "Fe9": {"Vzz_1e21_V_per_m2": 16.2, "asymmetry": 0.21}, "Fe10": {"Vzz_1e21_V_per_m2": 2.6, "asymmetry": 0.24}, "Fe11": {"Vzz_1e21_V_per_m2": -2.1, "asymmetry": 0.68}, "Ti1": {"Vzz_1e21_V_per_m2": -3.1, "asymmetry": 0.89, "Vzz_axis": "at 16° to its shortest bond (to O)", "isotope": "49Ti", "quadrupole_coupling_size_MHz": 18.5, "highest_NQR_line_MHz": 3.63}, "Ti2": {"Vzz_1e21_V_per_m2": 3.0, "asymmetry": 0.79, "Vzz_axis": "at 71° to its shortest bond (to O)", "isotope": "49Ti", "quadrupole_coupling_size_MHz": 17.9, "highest_NQR_line_MHz": 3.58}, "Ti3": {"Vzz_1e21_V_per_m2": 3.05, "asymmetry": 0.73, "Vzz_axis": "at 59° to its shortest bond (to O)", "isotope": "49Ti", "quadrupole_coupling_size_MHz": 18.2, "highest_NQR_line_MHz": 3.68}, "Ti4": {"Vzz_1e21_V_per_m2": 2.35, "asymmetry": 0.9, "Vzz_axis": "at 51° to its shortest bond (to O)", "isotope": "49Ti", "quadrupole_coupling_size_MHz": 14.1, "highest_NQR_line_MHz": 2.75}, "Ti5": {"Vzz_1e21_V_per_m2": -2.78, "asymmetry": 0.98, "isotope": "49Ti", "quadrupole_coupling_size_MHz": 16.6, "highest_NQR_line_MHz": 3.2}, "O1": {"Vzz_1e21_V_per_m2": -3.19, "asymmetry": 0.47, "isotope": "17O", "quadrupole_coupling_size_MHz": 1.98, "highest_NQR_line_MHz": 0.57}, "O2": {"Vzz_1e21_V_per_m2": -2.52, "asymmetry": 0.64, "isotope": "17O", "quadrupole_coupling_size_MHz": 1.56, "highest_NQR_line_MHz": 0.439}, "O3": {"Vzz_1e21_V_per_m2": 2.83, "asymmetry": 0.96, "isotope": "17O", "quadrupole_coupling_size_MHz": 1.75, "highest_NQR_line_MHz": 0.465}, "O4": {"Vzz_1e21_V_per_m2": -3.25, "asymmetry": 0.46, "isotope": "17O", "quadrupole_coupling_size_MHz": 2.01, "highest_NQR_line_MHz": 0.581}, "O5": {"Vzz_1e21_V_per_m2": -2.97, "asymmetry": 0.43, "isotope": "17O", "quadrupole_coupling_size_MHz": 1.84, "highest_NQR_line_MHz": 0.533}, "O6": {"Vzz_1e21_V_per_m2": -2.82, "asymmetry": 0.39, "isotope": "17O", "quadrupole_coupling_size_MHz": 1.75, "highest_NQR_line_MHz": 0.509}, "O7": {"Vzz_1e21_V_per_m2": -2.66, "asymmetry": 0.33, "isotope": "17O", "quadrupole_coupling_size_MHz": 1.65, "highest_NQR_line_MHz": 0.485}, "O8": {"Vzz_1e21_V_per_m2": -3.87, "asymmetry": 0.7, "isotope": "17O", "quadrupole_coupling_size_MHz": 2.4, "highest_NQR_line_MHz": 0.667}, "O9": {"Vzz_1e21_V_per_m2": 3.22, "asymmetry": 0.93, "isotope": "17O", "quadrupole_coupling_size_MHz": 1.99, "highest_NQR_line_MHz": 0.534}, "O10": {"Vzz_1e21_V_per_m2": -3.41, "asymmetry": 0.45, "isotope": "17O", "quadrupole_coupling_size_MHz": 2.11, "highest_NQR_line_MHz": 0.61}, "O11": {"Vzz_1e21_V_per_m2": -2.95, "asymmetry": 0.48, "isotope": "17O", "quadrupole_coupling_size_MHz": 1.83, "highest_NQR_line_MHz": 0.526}, "O12": {"Vzz_1e21_V_per_m2": -2.75, "asymmetry": 0.4, "isotope": "17O", "quadrupole_coupling_size_MHz": 1.7, "highest_NQR_line_MHz": 0.496}, "O13": {"Vzz_1e21_V_per_m2": -2.55, "asymmetry": 0.6, "isotope": "17O", "quadrupole_coupling_size_MHz": 1.58, "highest_NQR_line_MHz": 0.446}, "O14": {"Vzz_1e21_V_per_m2": -3.77, "asymmetry": 0.59, "isotope": "17O", "quadrupole_coupling_size_MHz": 2.33, "highest_NQR_line_MHz": 0.66}, "O15": {"Vzz_1e21_V_per_m2": -3.82, "asymmetry": 0.65, "isotope": "17O", "quadrupole_coupling_size_MHz": 2.36, "highest_NQR_line_MHz": 0.662}, "O16": {"Vzz_1e21_V_per_m2": -3.77, "asymmetry": 0.75, "isotope": "17O", "quadrupole_coupling_size_MHz": 2.33, "highest_NQR_line_MHz": 0.643}, "O17": {"Vzz_1e21_V_per_m2": -2.45, "asymmetry": 0.52, "isotope": "17O", "quadrupole_coupling_size_MHz": 1.52, "highest_NQR_line_MHz": 0.434}, "O18": {"Vzz_1e21_V_per_m2": -2.7, "asymmetry": 0.43, "isotope": "17O", "quadrupole_coupling_size_MHz": 1.67, "highest_NQR_line_MHz": 0.485}, "O19": {"Vzz_1e21_V_per_m2": -2.59, "asymmetry": 0.78, "isotope": "17O", "quadrupole_coupling_size_MHz": 1.6, "highest_NQR_line_MHz": 0.439}, "O20": {"Vzz_1e21_V_per_m2": -4.08, "asymmetry": 0.68, "isotope": "17O", "quadrupole_coupling_size_MHz": 2.53, "highest_NQR_line_MHz": 0.705}, "O21": {"Vzz_1e21_V_per_m2": -3.88, "asymmetry": 0.53, "isotope": "17O", "quadrupole_coupling_size_MHz": 2.4, "highest_NQR_line_MHz": 0.686}, "O22": {"Vzz_1e21_V_per_m2": -3.85, "asymmetry": 0.65, "isotope": "17O", "quadrupole_coupling_size_MHz": 2.38, "highest_NQR_line_MHz": 0.668}, "O23": {"Vzz_1e21_V_per_m2": -2.71, "asymmetry": 0.91, "isotope": "17O", "quadrupole_coupling_size_MHz": 1.68, "highest_NQR_line_MHz": 0.45}, "O24": {"Vzz_1e21_V_per_m2": -2.48, "asymmetry": 0.94, "isotope": "17O", "quadrupole_coupling_size_MHz": 1.53, "highest_NQR_line_MHz": 0.409}}}, "ground_state": {"method": "r²SCAN+U", "program": "dft", "energy_above_hull_meV_per_atom": 18, "magnetic_order": "ferrimagnetic"}, "notes_on_the_results": {"notes": ["Where the asymmetry is near 1, Vzz's sign and axis say little.", "The remaining notes are on the crystal's structure and ground state.", "The electrons with a U may settle in several states, and this is the lowest that a search found in this cell."]}, "run_times": {"this_property": ["r²SCAN+U single point with electric field gradients (40 atoms, 100 k-points, spin-polarised): 4.0 min on 16 vCPUs (AMD EPYC)."]}}